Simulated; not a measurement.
{"formula": "TiPdGe", "space_group": "P-62m", "property": "plasma frequency and Fermi velocity", "method": {"name": "r²SCAN", "program": "The DFT code and BoltzTraP2 26.3.1", "known_error": "In our tests on 28 metals, its plasma frequencies missed the measured ones by 13% in the median and were mostly too high, most of all in the magnets Fe and FeSn, at 1.7 and 2.6 times the measured."}, "notes": ["BoltzTraP2 interpolated the bands from 312 irreducible k-points. The sums over the Fermi surface are at 300 K, without spin–orbit coupling. The plasma frequency is Drude's, unscreened. All electrons are taken to have one mean free path λ, which isn't calculated. Correlations that make electrons heavier are left out.", "The remaining notes are on the crystal's structure and ground state.", "A real form can lie above another if it is made at high pressure or temperature. DFT can also misrank two forms, as r²SCAN puts rutile above anatase, and hcp Co above bcc."], "caution": "The crystal's structure or ground state is in some doubt; see the notes after the results.", "structure": {"cell": {"a": 6.595, "c": 3.714}, "sites": [["Ti", "3f", 0.4118, 0, 0], ["Pd", "3g", 0.7404, 0, 0.5], ["Ge", "1a", 0, 0, 0], ["Ge", "2d", "1/3", "2/3", 0.5]], "relaxed_in": "r²SCAN", "starting_structure": "a measured one from the Crystallography Open Database"}, "values": {"plasma_frequency_eV": 1.47, "rms_fermi_velocity_1e5_m_per_s": 2.1, "resistivity_times_mean_free_path_1e-16_ohm_m2": 56.7, "lowest_plasma_frequency_eV": 1.24, "highest_plasma_frequency_eV": 1.85, "resistivity_times_mean_free_path_along_best_axis_1e-16_ohm_m2": 43.1, "resistivity_times_mean_free_path_along_worst_axis_1e-16_ohm_m2": 67.2}, "ground_state": {"method": "r²SCAN", "program": "dft", "energy_above_hull_meV_per_atom": 30, "magnetic_order": "none"}, "notes_on_the_results": {"notes": ["The plasma frequency is 1.24 eV in the ab plane and 1.85 along c, with a root mean square of 1.47. On their own k-mesh, these sums have 0.29 states per eV and atom at the Fermi level.", "The resistivity times λ is 67.2 × 10⁻¹⁶ Ω m² in the ab plane and 43.1 along c, with a harmonic mean of 56.7.", "The remaining notes are on the crystal's structure and ground state.", "The crystal lies 30 meV per atom above another structure of this formula, one from the Materials Project in space group Pnma."]}, "run_times": {"this_property": ["r²SCAN single point with band energies, 2 runs (9 atoms, 396 k-points): 19 s (bands at 56 k-points) and 26 s (bands at 140 k-points) on 4 vCPUs (AMD EPYC).", "r²SCAN single point with band energies, 3 runs (9 atoms, 396 k-points): from 16 s to 18 s (both of those: bands at 320 k-points) on 16 vCPUs (AMD EPYC), summing to 50 s.", "BoltzTraP2, band interpolation and Boltzmann transport, 3 runs (9 atoms, 8 bands): from 4 s (56 irreducible k-points) to 4 s (312 irreducible k-points) on 4 vCPUs (AMD EPYC), summing to 12 s.", "Together these used 17 vCPU-minutes."]}}